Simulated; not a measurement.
{"formula": "Rb3Sn4Cl12", "space_group": "Im-3", "property": "relaxed structure and formation energy", "method": {"name": "r²SCAN+rVV10", "program": "dft"}, "notes": ["A learned potential took the relaxation's first steps, and DFT finished it. No distortion of lower symmetry was looked for, except any that an order of spins or orbitals brings, so the crystal may be unstable against one.", "The values with spin–orbit coupling rest on a further run, with no atom moved. All the others leave it out.", "The hull is built from a list of measured and predicted phases of these elements, in the same method. Most of those were relaxed by a learned potential and then loosely by DFT, which in a few left the potential's cell as it was.", "The states at the Fermi level are averaged over about 0.1 eV.", "The formation energy is relative to bcc Rb, grey Sn and Cl₂ molecules.", "Our list of phases has no other structure of this formula, so none was compared."], "caution": "Some of these results are doubtful; see the notes after them.", "structure": {"cell": {"a": 10.753}, "sites": [["Rb", "6b", 0, 0.5, 0.5], ["Sn", "8c", 0.25, 0.25, 0.25], ["Cl", "24g", 0, 0.2291, 0.2834]], "relaxed_in": "r²SCAN+rVV10", "before_relaxation": {"source": "a calculated one from the Alexandria database", "space_group": "Im-3", "cell": {"a": 10.939}, "sites": [["Rb", "6b", 0, 0.5, 0.5], ["Sn", "8c", 0.25, 0.25, 0.25], ["Cl", "24g", 0, 0.2289, 0.2828]]}}, "values": {"formation_energy_eV_per_atom": -1.539, "energy_above_hull_meV_per_atom": 84, "cohesive_energy_eV_per_atom": 3.23, "band_gap_eV": 0.0, "states_at_fermi_level_per_eV_per_atom": 0.14, "unenhanced_sommerfeld_coefficient_mJ_per_K2_per_mol_of_atoms": 0.33, "density_g_per_cm3": 3.09, "volume_Å3_per_atom": 32.72, "magnetic_order": "none", "formation_energy_with_spin_orbit_eV_per_atom": -1.533, "band_gap_with_spin_orbit_eV": 0.0, "states_at_fermi_level_with_spin_orbit_per_eV_per_atom": 0.14, "dimensions_of_bonding": 3, "is_polar": false, "nearest_neighbours_Å": {"Sn–Cl": 2.72, "Rb–Cl": 3.39}, "neighbours": {"Rb": "8 Cl (4 at 3.39 and 4 at 3.73 Å) [distorted RbCl₈ cube; 4 more Cl at 4.22 Å]", "Sn": "6 Cl at 2.72 Å [SnCl₆ octahedron, angles 87 to 93°]", "Cl": "2 Sn at 2.72 Å (162° apart) and 2 Rb at 3.39 and 3.73 Å"}, "lowest_mixture_of_other_formulas": [{"formula": "RbSn2Cl5", "space_group": "I4/mcm", "share_of_atoms": 0.632, "formation_energy_eV_per_atom": -1.53, "structure_is_by_analogy": true}, {"formula": "Rb2SnCl6", "space_group": "Fm-3m", "share_of_atoms": 0.237, "formation_energy_eV_per_atom": -1.834, "structure_is_from": "the Materials Project"}, {"formula": "RbSnCl3", "space_group": "P2_1/c", "share_of_atoms": 0.132, "formation_energy_eV_per_atom": -1.691, "structure_is_by_analogy": true}], "energy_above_that_mixture_meV_per_atom": 84}, "notes_on_the_results": {"notes": ["Through its 6 Cl, Sn shares corners with 6 Sn (Sn–Cl–Sn 162°). That count leaves out Rb.", "The relaxed crystal is itself among the listed phases, one from Alexandria.", "No moments survive from a start with parallel spins.", "In our runs, under 1% of the halogen-rich crystals that began from a measured structure were metals without moments. So the real crystal may distort, split its valences or take moments, and have a gap, though HSE06 seldom opened one in such a metal's own structure."], "on_the_method": {"known_error": "On compounds with a large volume per atom in our tests, it missed measured formation enthalpies by 0.06 eV per atom and volumes by 1.7% on average. Its competing phases and elements may have used any of our builds. Put on one zero, their energies agreed within 0.13 meV per atom in nine of ten, but about one magnetic run in fifty ended in another state."}}, "run_times": {"relaxation_and_ground_state": ["The learned potential PET-MAD, first guess at the structure, which DFT may not use (19 atoms): 14 s on 4 vCPUs (Intel Xeon).", "r²SCAN+rVV10 single point, 2 runs (19 atoms): 26 s (3×3×3 k-mesh, spin-polarised) and 28 s (4×4×4 k-mesh, light settings) on 4 vCPUs (Intel Xeon).", "r²SCAN+rVV10 single point, 2 runs (19 atoms): 5 s (4×4×4 k-mesh, spin-polarised, light settings) and 11 s (6×6×6 k-mesh) on 16 vCPUs.", "r²SCAN+rVV10 relaxation (19 atoms, 4×4×4 k-mesh, 5 steps): 13 s on 16 vCPUs (Intel Xeon).", "r²SCAN+rVV10 single point with band energies (19 atoms, 5×5×5 k-mesh, bands at 38 k-points): 19 s on 16 vCPUs (Intel Xeon).", "r²SCAN+rVV10 single point with density of states (19 atoms, 32 k-points, 256-point k-mesh for the density of states): 5 s on 16 vCPUs (AMD EPYC).", "r²SCAN+rVV10+SOC single point with density of states (19 atoms, 32 k-points, 256-point k-mesh for the density of states): 12 s on 16 vCPUs (AMD EPYC).", "Together these used 22 vCPU-minutes."]}}